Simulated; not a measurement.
{"formula": "BaMn2O(PO4)2", "space_group": "C2", "property": "refractive index and optical absorption", "method": {"name": "r²SCAN+U by independent particles, moved to HSE06's gap, without excitons, local fields, phonons or spin–orbit coupling", "program": "dft", "known_error": "We have no test on magnets, and in our tests on 54 other crystals with direct gaps over 1.2 eV, it missed the refractive index measured below the gap by 3% on average."}, "notes": ["In a magnet one shift for all transitions is crude, and those within an ion's own shell, which colour many such crystals, are missing.", "The onsets share the error of HSE06's gap. In our tests on 44 magnetic insulators of 3d metals, HSE06 missed the measured gap, mostly an edge of absorption, by 0.7 eV on average, and was usually too wide.", "Coordinates of k are in the reciprocal axes of the conventional cell.", "The remaining notes are on the crystal's structure and ground state.", "In our tests on oxides, the gap in r²SCAN with a U missed measured ones by 0.5 eV on average, and was about as often too wide as too narrow.", "r²SCAN+U can choose the wrong magnetic order, or give one to a crystal that really has none."], "caution": "The crystal's structure or ground state is in some doubt; see the notes after the results.", "structure": {"cell": {"a": 8.943, "b": 4.941, "c": 8.475, "beta": 94.86}, "sites": [["Ba", "2a", 0, 0, 0], ["Mn", "4c", 0.1455, 0.4988, 0.6188], ["P", "4c", 0.166, 0.482, 0.2549], ["O", "2b", 0, 0.6784, 0.5], ["O", "4c", 0.006, 0.4436, 0.7854], ["O", "4c", 0.2125, 0.3467, 0.4187], ["O", "4c", 0.2011, 0.7869, 0.2566], ["O", "4c", 0.2524, 0.8303, 0.8668]], "relaxed_in": "r²SCAN+U (U = 1.7 eV on Mn)", "starting_structure": "a calculated one from the Materials Project"}, "values": {"refractive_index_at_long_wavelengths": 1.79, "electronic_permittivity": 3.22, "refractive_index_at_589_nm": 1.84, "refractive_index_at_589_nm_by_polarisation": {"along b": 1.76, "at 27° from c": 1.85, "at 32° from a": 1.9}, "birefringence_at_long_wavelengths": 0.119, "birefringence_at_589_nm": 0.134, "abbe_number": 23, "onset_of_direct_absorption_at_1_per_μm_eV": 3.42, "onset_above_band_gap_eV": 0.1, "onset_of_direct_absorption_at_10_per_μm_eV": 4.09, "direct_absorption_at_589_nm_per_μm": 0, "efficiency_of_an_ideal_solar_cell_0.5_μm_thick_by_direct_absorption_percent": 1.4}, "ground_state": {"method": "r²SCAN+U", "program": "dft", "energy_above_hull_meV_per_atom": 30, "magnetic_order": "ferromagnetic", "kind_of_order_is_decided_in_this_method": false}, "notes_on_the_results": {"notes": ["Every transition is moved up by 1.58 eV, which makes the least direct gap 3.37 eV, as in HSE06. The band gap in HSE06 is 3.33 eV, and without phonons nothing is absorbed between the two.", "The transition across r²SCAN+U's least direct gap, at a point near k = (1, 0.14, 0), is forbidden or nearly so: its Kane energy 2|p|²/m is under 0.01 eV. No transition at that point up to 3.0 eV higher has a mean Kane energy of 1 eV.", "Some polarisation reaches 1 per μm at 3.38 eV, and at 4.08 eV all of them do, a spread of 0.71 eV.", "Up to 10 eV, the mean ε₂, smoothed, has peaks of 1.9 at 4.7 eV, 1.6 at 6.3 eV, 1.8 at 7.0 eV and 1.5 at 8.7 eV.", "The remaining notes are on the crystal's structure and ground state.", "The magnetic order is undecided, since the lowest states are too close to rank with confidence."]}, "run_times": {"this_property": ["HSE06 single point with band energies (14 atoms, 50 k-points, bands at 4 k-points, spin-polarised): 3.0 min on 16 vCPUs (AMD EPYC).", "r²SCAN+U single point with independent-particle optics, 2 runs (14 atoms, 256 k-points, spin-polarised): 42 s (1 k-point for the optics, 36 empty bands) and 8.4 min (57 empty bands) on 16 vCPUs (AMD EPYC).", "Together these used 3.2 vCPU-hours."]}}